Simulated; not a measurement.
{"formula": "Pt2AuGe4", "space_group": "R-3m", "property": "optical response and colour of a metal", "method": {"name": "r²SCAN", "program": "dft", "known_error": "In our tests on 21 metals, its reflectance near 633 nm missed the measured one by 4 percentage points in the median, but by 19 to 28 in copper, TiN and AuAl₂, and in an earlier test by 38 in VN."}, "notes": ["The spectrum is that of independent particles, without local fields or spin–orbit coupling. The free electrons' damping isn't calculated, but taken as 0.1 eV. The transitions between bands are smeared by 0.1 eV, and their lifetimes, which would smooth peaks and dips, are left out.", "A reflectance is a flat surface's at normal incidence, and the colour is that of its mirror reflection in daylight. They and ε are means over polarisations. The film is free-standing and has that mean ε, and the sunlight is AM1.5G. The sphere is far smaller than the wavelength, and a value for a range is a mean over photon energy. The dip is the lowest clear local minimum from 390 to 750 nm, and its place is only rough.", "The lowest plasmon is taken as the first energy at which ε₁ rises through zero with an ε₂ under 2, or under 5 if that zero is sharp. The strongest peak of energy loss can lie far higher. Over 8 eV ε₁ often grazes zero, so the plasmon can be many eV wide, and another zero could have counted. Its energy hasn't been tested against measurement."], "values": {"unscreened_plasma_energy_of_free_electrons_eV": 5.55, "least_unscreened_plasma_energy_over_polarisations_eV": 4.21, "polarisation_of_plasmon_and_onset": "across c", "lowest_plasmon_eV": 16.6, "interband_onset_eV": null, "reflectance_percent": {"450 nm": 60, "550 nm": 57, "633 nm": 64, "650 nm": 65}, "permittivity_at_633_nm": {"ε1": -9.5, "ε2": 20}, "dip_in_reflectance": {"wavelength_nm": 520, "reflectance_percent": 55}, "interband_ε2": {"0.5 eV": 49, "0.75 eV": 60, "1 eV": 39, "1.25 eV": 37, "1.5 eV": 35, "2 eV": 18, "3 eV": 15, "5 eV": 7.1}, "plasmonic_quality_−ε1/ε2_at_633_nm": 0.49, "colour_CIELAB": {"L*": 81, "a*": 5, "b*": -1, "C*": 5}, "sunlight_absorbed_by_an_opaque_piece_percent": 34, "daylight_through_a_10_nm_film_percent": 23, "width_of_hyperbolic_range_eV": 0.0, "absorption_of_a_small_sphere_in_water_um2_per_um3": {"400 to 700 nm": 13, "700 to 1350 nm": 3.8}, "mean_interband_ε2_from_800_to_2500_nm": 44}, "structure": {"cell": {"a": 4.095, "c": 26.62}, "sites": [["Pt", "6c", 0, 0, 0.1023], ["Au", "3a", 0, 0, 0], ["Ge", "6c", 0, 0, 0.1988], ["Ge", "6c", 0, 0, 0.3897]], "relaxed_in": "r²SCAN", "starting_structure": "a guess, made by putting other elements into a known structure and scaling its cell"}, "ground_state": {"method": "r²SCAN", "program": "dft", "energy_above_hull_meV_per_atom": 61, "magnetic_order": "none"}, "notes_on_the_results": {"notes": ["The free electrons' plasma energy is 5.55 eV (6.1 across c and 4.2 along c). The plasmon is given for light polarised across c, where the crystal conducts best. That polarisation's ε₁ first rises through zero at 5.96 eV, but with an ε₂ of 6.2 that is too damped to count as a plasmon. The lowest zero that is sharp, or has little loss, is the plasmon at 16.60 eV.", "For light polarised across c, the ε₂ of the transitions between bands is already over 1 at 0.3 eV, the lowest energy that is looked at, so no onset is given. A clear window, in which it stays under 1 just above the plasmon, is looked for only where the plasmon lies under 5 eV.", "At 633 nm, by axis, ε is −13 + 21i across c and −1.7 + 18i along c. Depending on the polarisation, it reflects 69% across c and 54% along c, a contrast of 15 points.", "The absorption of a small sphere of it in water has no strong, clear peak between 0.5 and 5 eV, but rises to 69 μm² per μm³ by 5 eV. The sphere's plasmon needs ε₁ near −3.5 and a small ε₂.", "From 2.06 eV to 3.11 eV, ε₁ is negative for one polarisation and positive for another, and that is the widest of several such stretches. But to count as hyperbolic it has to be larger in size than ε₂ in both, and no such range is 0.05 eV wide. Within that stretch it comes nearest at 2.39 eV, where ε is −6.7 + 19i across c and 5.6 + 16i along c."]}, "run_times": {"this_property": ["r²SCAN single point with independent-particle optics (7 atoms, 578 k-points, 289-point k-mesh for the optics, 106 bands, k·p interpolation between the k-points): 89 s on 4 vCPUs (Intel Xeon)."]}}